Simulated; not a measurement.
{"formula": "Sb4Te3", "space_group": "R-3m", "property": "optical response and colour of a metal", "method": {"name": "r²SCAN+rVV10", "program": "dft", "known_error": "In our tests on 21 metals, its reflectance near 633 nm missed the measured one by 4 percentage points in the median, but by 19 to 28 in copper, TiN and AuAl₂, and in an earlier test by 38 in VN."}, "notes": ["The spectrum is that of independent particles, without local fields or spin–orbit coupling. The free electrons' damping isn't calculated, but taken as 0.1 eV. The transitions between bands are smeared by 0.1 eV, and their lifetimes, which would smooth peaks and dips, are left out.", "A reflectance is a flat surface's at normal incidence, and the colour is that of its mirror reflection in daylight. They and ε are means over polarisations. The film is free-standing and has that mean ε, and the sunlight is AM1.5G. The sphere is far smaller than the wavelength, and a value for a range is a mean over photon energy.", "Local fields would change ε most for light polarised perpendicular to its layers.", "The remaining notes are on the crystal's structure and ground state.", "The ground state's two gaps alone don't show whether spin–orbit coupling has inverted the bands."], "caution": "Some of these results are doubtful; see the notes after them.", "structure": {"cell": {"a": 4.304, "c": 42.137}, "sites": [["Sb", "6c", 0, 0, 0.1485], ["Sb", "6c", 0, 0, 0.2868], ["Te", "3a", 0, 0, 0], ["Te", "6c", 0, 0, 0.4201]], "relaxed_in": "r²SCAN+rVV10", "starting_structure": "a calculated one from the Materials Cloud three-dimensional crystals database, as copied in the data set Massive Atomic Diversity"}, "values": {"unscreened_plasma_energy_of_free_electrons_eV": null, "polarisation_of_plasmon_and_onset": "none, as they are those of the mean ε", "lowest_plasmon_eV": null, "interband_onset_eV": null, "reflectance_percent": {"450 nm": 75, "550 nm": 71, "633 nm": 72, "650 nm": 72}, "permittivity_at_633_nm": {"ε1": -13, "ε2": 55}, "interband_ε2": {"0.5 eV": 34, "0.75 eV": 36, "1 eV": 41, "1.25 eV": 53, "1.5 eV": 57, "2 eV": 51, "3 eV": 13, "5 eV": 3.3}, "plasmonic_quality_−ε1/ε2_at_633_nm": 0.23, "colour_CIELAB": {"L*": 88, "a*": 1, "b*": -2, "C*": 3}, "sunlight_absorbed_by_an_opaque_piece_percent": 32, "daylight_through_a_10_nm_film_percent": 9, "width_of_hyperbolic_range_eV": 0.0, "absorption_of_a_small_sphere_in_water_um2_per_um3": {"400 to 700 nm": 7.5, "700 to 1350 nm": 1.9}, "mean_interband_ε2_from_800_to_2500_nm": 44}, "ground_state": {"method": "r²SCAN+rVV10", "program": "dft", "energy_above_hull_meV_per_atom": 6, "magnetic_order": "none"}, "notes_on_the_results": {"notes": ["In this method it is a semimetal, whose few free carriers depend on how the Fermi level is smeared. Their plasma energy comes out about 0.8 eV (0.9 across c and 0.5 along c), which is too rough to count as a value, and the plasmon gets none either.", "Up to 8 eV, the mean ε₂ of the transitions between bands has local peaks of 62 at 1.8 eV and 5.6 at 7.2 eV. It is already over 1 at 0.3 eV, the lowest energy that is looked at, so no onset is given.", "Between 0.5 and 5 eV, a small sphere of it in water absorbs with its most prominent peak at 4.82 eV, where its cross-section for each volume is 164 μm² per μm³ and ε is −3.6 + 2.6i for the polarisation that absorbs most. The sphere's plasmon needs ε₁ near −3.5 and a small ε₂.", "From 6.38 eV to 6.89 eV, ε₁ is negative for one polarisation and positive for another, and that is the widest of several such stretches. But to count as hyperbolic it has to be larger in size than ε₂ in both, and no such range is 0.05 eV wide. Within that stretch it comes nearest at 6.52 eV, where ε is −0.74 + 3.5i across c and 0.31 + 3.4i along c.", "The remaining notes are on the crystal's structure and ground state.", "The ground state's bands, in r²SCAN+rVV10, touch or overlap only slightly, and that functional can close a real gap."]}, "run_times": {"this_property": ["r²SCAN+rVV10 single point with independent-particle optics (7 atoms, 128 k-points, 61 empty bands): 25 min on 4 vCPUs (AMD EPYC)."]}}